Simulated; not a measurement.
{"formula": "Ba3Cr2S6", "space_group": "R-3c", "property": "surface energy and band edges", "of": {"face": "(1 0 -1 1)", "terminations": ["S, with Cr at 0.14 Å beneath it as cut", "S, with Ba at 0.37 Å beneath it as cut"]}, "method": {"name": "r²SCAN on a slab", "program": "dft"}, "notes": ["The cut breaks 15.3 Ba–S (3.18 to 3.30 Å) and 4.6 Cr–S (2.44 to 2.49 Å) bonds per nm², for the two new faces together.", "The slab's two sides differ, so its energy and stress are their means, and any pair of numbers is in the order of the terminations.", "The slab is bare and stoichiometric. A learned potential (PET-OMat) chose its cut.", "The remaining notes are on the crystal's structure and ground state.", "The measured crystal that matches it was made under high pressure, and may be only metastable at normal pressure.", "r²SCAN can choose the wrong magnetic order, or give one to a crystal that really has none."], "caution": "Some of these results are doubtful; see the notes after them.", "structure": {"cell": {"a": 11.91, "c": 12.81}, "sites": [["Ba", "18e", 0.3854, 0, 0.25], ["Cr", "6a", 0, 0, 0.25], ["Cr", "6b", 0, 0, 0], ["S", "36f", 0.0321, 0.1708, 0.3784]], "relaxed_in": "r²SCAN", "starting_structure": "a measured one from the Crystallography Open Database", "slab": {"atoms": 66, "thickness_A": 24.1, "surface_cell": {"a": 8.09, "b": 8.09, "gamma": 94.7}}}, "values": {"mean_surface_energy_J_per_m2": null, "ionisation_energy_eV": null, "electron_affinity_eV": null}, "ground_state": {"method": "r²SCAN", "program": "dft", "energy_above_hull_meV_per_atom": 26, "magnetic_order": "ferrimagnetic"}, "notes_on_the_results": {"notes": ["As cut, the slab has an electric field inside, from a polar cut or from charge that passes between its sides, and it wasn't relaxed. Another termination of this face needn't have one. Such a field tilts a slab's levels, and makes its energy depend on its thickness. So its figures are unreliable, and none is given as a value.", "The remaining notes are on the crystal's structure and ground state.", "Without a U, the gap in r²SCAN of a compound with moments on an open d shell can be several times too narrow."], "on_the_method": {"known_error": "None applies, since it gives no value."}}, "run_times": {"this_property": ["The learned potential PET-OMat, first guess at the structure, which DFT may not use (22 atoms): 10 s on 4 vCPUs (AMD EPYC).", "The learned potential PET-OMat, screening and relaxations of candidate slabs, 4 runs: from 78 s (at most 96 atoms, 1 face) to 4.7 min (at most 96 atoms, 12 faces) on 16 vCPUs (AMD EPYC), summing to 11 min.", "r²SCAN relaxation in a fixed cell, 9 runs (spin-polarised, cell with vacuum): from 33 s (44 atoms, 4 k-points, 4 steps) to 15 min (88 atoms, 15 k-points, 11 steps) on 16 vCPUs, summing to 41 min.", "r²SCAN relaxation in a fixed cell (132 atoms, 15 k-points, spin-polarised, cell with vacuum, 9 steps): 22 min on 32 vCPUs (Intel Xeon).", "r²SCAN single point, 23 runs (spin-polarised): from 31 s (44 atoms, 4 k-points, cell with vacuum) to 16 min (132 atoms, 28 k-points, cell with vacuum) on 16 vCPUs, summing to 1.7 h.", "r²SCAN single point, 3 runs (22 atoms, spin-polarised): from 20 s (3×3×3 k-mesh) to 25 s (30 k-points) on 4 vCPUs, summing to 70 s.", "r²SCAN single point with band energies, 2 runs (66 atoms, bands at 17 k-points, spin-polarised, cell with vacuum): 4.1 min (6 k-points) and 6.4 min (12 k-points) on 16 vCPUs (Intel Xeon).", "r²SCAN single point with band energies (22 atoms, 3×3×3 k-mesh, bands at 1 k-point, spin-polarised): 13 s on 4 vCPUs (AMD EPYC).", "HSE06 single point with band energies (22 atoms, 3×3×3 k-mesh, bands at 1 k-point, spin-polarised): 73 s on 16 vCPUs (AMD EPYC).", "HSE06 single point, 3 runs (44 atoms, spin-polarised, cell with vacuum): from 3.9 min to 5.0 min (both of those: 4 k-points) on 16 vCPUs, summing to 13 min.", "HSE06 single point (88 atoms, 6 k-points, spin-polarised, cell with vacuum): 9.2 min on 32 vCPUs (AMD EPYC).", "Together these used 65 vCPU-hours.", "These runs were for 6 cuts of its faces together."]}}